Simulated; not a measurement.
{"formula": "PtSeBr2", "space_group": "P-1", "property": "band gap", "method": {"name": "HSE06, without phonons or spin–orbit coupling, but for the values that name the coupling", "program": "dft", "known_error": "In our tests on nine compounds of Pd, Pt or Ir without moments, none an oxide, fluoride or chloride, HSE06 missed the measured gap by 0.3 eV on average, either way."}, "notes": ["The change that spin–orbit coupling makes to the gap is from HSE06 made self-consistent with it.", "Coordinates of k are in the reciprocal axes of the conventional cell."], "structure": {"cell": {"a": 3.991, "b": 6.792, "c": 8.085, "alpha": 72.08, "beta": 82.12, "gamma": 79.98}, "sites": [["Pt", "2i", 0.2327, 0.2373, 0.0017], ["Se", "2i", 0.3459, 0.0037, 0.8251], ["Br", "2i", 0.1307, 0.4684, 0.1992], ["Br", "2i", 0.3308, 0.7937, 0.4283]], "relaxed_in": "r²SCAN+rVV10", "starting_structure": "a calculated one from the Alexandria database"}, "values": {"band_gap_eV": 1.81, "gap_type": "indirect", "valence_top_at": "zone-boundary point k = (0.5, 0.5, 0.5)", "conduction_bottom_at": "zone-boundary point k = (0.5, 0, 0)", "least_direct_gap_eV": 1.89, "least_direct_gap_at": "zone-boundary point k = (0.5, 0.5, 0.5)", "band_gap_with_spin_orbit_eV": 1.74, "least_direct_gap_with_spin_orbit_eV": 1.81}, "ground_state": {"method": "r²SCAN+rVV10", "program": "dft", "energy_above_hull_meV_per_atom": 59, "band_gap_eV": 1.26, "band_gap_with_spin_orbit_eV": 1.18, "magnetic_order": "none"}, "run_times": {"this_property": ["HSE06 single point with band energies, 2 runs (8 atoms): 6 s (24 k-points, bands at 2 k-points) and 13 s (84 k-points, bands at 10 k-points) on 16 vCPUs (AMD EPYC).", "HSE06+SOC single point with band energies (8 atoms, 24 k-points, bands at 2 k-points): 38 s on 16 vCPUs (AMD EPYC).", "Together these used 15 vCPU-minutes."]}}